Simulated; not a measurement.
{"formula": "YTaRu2", "space_group": "Fm-3m", "property": "Bader charges", "method": {"name": "r²SCAN, with Bader's analysis of the density", "program": "our DFT code", "known_error": "In our tests on over 100 crystals, our DFT code's and VASP's mean charges of an element differed by 0.01 e in the median, and by about 0.3 e at most, in perchlorates, where our DFT code's match a calculation with all the electrons."}, "notes": ["A Bader charge is not an oxidation state: in a salt it's usually smaller, and in an alloy it also counts how the atoms share the space.", "Our own script averages the atoms' charges, and gives any maximum of the density on a bond between two like atoms of a non-metal or metalloid to those atoms.", "Electrons between the atoms, as in an electride, count as an atom's unless the density has a maximum there.", "The values leave out spin–orbit coupling."], "structure": {"cell": {"a": 6.511}, "sites": [["Y", "4a", 0, 0, 0], ["Ta", "4b", 0.5, 0.5, 0.5], ["Ru", "8c", 0.25, 0.25, 0.25]], "relaxed_in": "r²SCAN", "starting_structure": "a calculated one from the Materials Project"}, "values": {"mean_charges_e": {"Y": 1.56, "Ta": 1.04, "Ru": -1.3}, "mean_basin_volumes_Å3": {"Y": 12.5, "Ta": 15.5, "Ru": 20.5}}, "ground_state": {"method": "r²SCAN", "program": "our DFT code", "energy_above_hull_meV_per_atom": 87, "magnetic_order": "none"}, "notes_on_the_results": {"notes": ["The remaining notes are on the crystal's structure and ground state.", "The crystal lies 87 meV per atom above another structure of this formula, one from OQMD in space group P4/mmm."]}, "run_times": {"this_property": ["Our DFT code, r²SCAN single point with Bader charges (4 atoms, 15×15×15 k-mesh): 11 s on 4 vCPUs (AMD EPYC)."]}}